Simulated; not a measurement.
{"formula": "Ca2Mn2Si4O11(OH)4·2H2O", "space_group": "C2", "property": "magnetic ground state among collinear orders", "method": {"name": "r²SCAN+U (U = 1.7 eV on Mn)", "program": "dft", "known_error": "On oxides and halides with a U in our tests, it told rightly whether a magnet has a net moment or is an antiferromagnet in 158 of 184, missed measured ordered moments by 0.3 μB on average, and gave an order to 10 of 11 that really have none. Its competing phases and elements may have used one too. Put on one zero, their energies agreed within 0.13 meV per atom in nine of ten, but about one magnetic run in fifty ended in another state."}, "notes": ["The moments are spins alone, and a site's is that within a sphere whose radius is about 0.4 of its atom's shortest bond.", "A label such as O4 counts that element's sites, in the structure's order.", "In our tests on oxides, the gap in r²SCAN with a U missed measured ones by 0.5 eV on average, and was about as often too wide as too narrow."], "caution": "Some of these results are doubtful; see the notes after them.", "values": {"magnetic_order": "ferromagnetic", "kind_of_order_is_decided_in_this_method": false, "net_moment_μB_per_formula_unit": 8.0, "magnetisation_T": 0.28, "site_moments_μB": {"Mn": 3.37, "O4": 0.09}, "list_of_orders": [{"order": "spins opposed in none of the Mn–Mn pairs at 3.10 Å, all at 4.53 Å and all at 11.99 Å", "energy_meV_per_magnetic_atom": -0.6}, {"order": "spins opposed in none of the Mn–Mn pairs at 3.10 Å, all at 4.53 Å and none at 11.99 Å", "energy_meV_per_magnetic_atom": -0.6}, {"order": "parallel spins", "energy_meV_per_magnetic_atom": 0}, {"order": "spins opposed in none of the Mn–Mn pairs at 3.10 Å, none at 4.53 Å and all at 11.99 Å", "energy_meV_per_magnetic_atom": 0.0}, {"order": "spins opposed in all of the Mn–Mn pairs at 3.10 Å, none at 4.53 Å and all at 11.99 Å", "energy_meV_per_magnetic_atom": 32}]}, "structure": {"cell": {"a": 9.089, "b": 6.194, "c": 11.987, "beta": 90.89}, "sites": [["Ca", "4c", 0.2006, 0, 0.7538], ["Mn", "4c", 0.2489, 0.7571, 0.4984], ["H", "4c", 0.1148, 0.01, 0.3747], ["H", "4c", 0.0869, 0.8563, 0.1875], ["H", "4c", 0.1283, 0.095, 0.1743], ["H", "4c", 0.2199, 0.253, 0.9817], ["Si", "4c", 0.0348, 0.5069, 0.6522], ["Si", "4c", 0.1054, 0.5244, 0.8951], ["O", "2a", 0, 0.5618, 0], ["O", "4c", 0.0088, 0.5161, 0.2124], ["O", "4c", 0.0601, -0.0026, 0.2148], ["O", "4c", 0.1273, 0.5027, 0.4046], ["O", "4c", 0.1282, 0.7249, 0.629], ["O", "4c", 0.1393, 0.009, 0.4541], ["O", "4c", 0.1324, 0.2906, 0.6347], ["O", "4c", 0.1853, 0.2844, 0.9035], ["O", "4c", 0.2237, 0.7144, 0.8852]], "relaxed_in": "r²SCAN+U (U = 1.7 eV on Mn)", "starting_structure": "a calculated one from the Materials Project"}, "ground_state": {"method": "r²SCAN+U", "program": "dft", "energy_above_hull_meV_per_atom": 15}, "notes_on_the_results": {"notes": ["By their coarse meshes of k-points, the list's energies can be several meV off.", "The magnetic order is undecided, since the lowest states are too close to rank with confidence. One of them has opposed spins and no net moment, and the values are for another.", "No state is clearly lower than this one, of those found from ten collinear starts. The list's distances and energies, per Mn, are from rougher runs with fewer k-points, on the structure relaxed from parallel spins. With the full k-points, and relaxed only where that promised a gain, the best other state lies 0.6 meV per Mn lower. That is so slight that parallel spins are shown by convention. The gap depends on the order: in r²SCAN+U and on the same k-points, another state, with opposed spins and no net moment, has a gap that is 0.15 eV wider. The list leaves out further states, from +15.6 up.", "The electrons with a U may settle in several states, and this is the lowest that a search found in this cell."]}}